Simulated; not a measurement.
{"formula": "CrRuIr2", "space_group": "Pmm2", "property": "Bader charges", "method": {"name": "r²SCAN, with Bader's analysis of the density", "program": "our DFT code", "known_error": "In our tests on over 100 crystals, our DFT code's and VASP's mean charges of an element differed by 0.01 e in the median, and by about 0.3 e at most, in perchlorates, where our DFT code's match a calculation with all the electrons."}, "notes": ["Sites are numbered by element in the order of the structure's list, and are given only where an element's atoms differ by 0.05 e or more.", "A Bader charge is not an oxidation state: in a salt it's usually smaller, and in an alloy it also counts how the atoms share the space.", "Our own script averages the atoms' charges, and gives any maximum of the density on a bond between two like atoms of a non-metal or metalloid to those atoms.", "Electrons between the atoms, as in an electride, count as an atom's unless the density has a maximum there.", "The values leave out spin–orbit coupling.", "The remaining notes are on the crystal's structure and ground state.", "r²SCAN puts the magnetic metals Cr, Fe and Co too low in energy beside many of their compounds, so one that has been made can seem unstable, most of all where that element is among its competing phases.", "r²SCAN can give a metal moments that are too large, or that the real one lacks, and can choose the wrong order."], "structure": {"cell": {"a": 2.705, "b": 4.314, "c": 4.664}, "sites": [["Cr", "1a", 0, 0, 0], ["Ru", "1b", 0, 0.5, 0.3311], ["Ir", "1c", 0.5, 0, 0.4928], ["Ir", "1d", 0.5, 0.5, 0.8339]], "relaxed_in": "r²SCAN", "starting_structure": "a calculated one from the Alexandria database"}, "values": {"mean_charges_e": {"Cr": 0.99, "Ru": 0.15, "Ir": -0.57}, "charges_of_unlike_sites_e": {"Ir1": -0.54, "Ir2": -0.6}, "mean_basin_volumes_Å3": {"Cr": 9.2, "Ru": 13.1, "Ir": 16.1}}, "ground_state": {"method": "r²SCAN", "program": "our DFT code", "energy_above_hull_meV_per_atom": 2, "magnetic_order": "antiferromagnetic"}, "run_times": {"this_property": ["Our DFT code, r²SCAN single point with Bader charges (8 atoms, 864 k-points, spin-polarised): 38 s on 16 vCPUs (AMD EPYC)."]}}